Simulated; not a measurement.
{"fragment": "Me-amd", "formula": "C4H9N2", "covered_by": "Si*, 30 in the cell, or 17.7 a nm²", "abbreviations": {"Me-amd": "N,N'-dimethylacetamidinate, C4H9N2"}, "face": "Ru(10-15)", "about": "Part of a network of reactions for the thermal atomic layer deposition of Ru on itself. The slab was cut from the crystal at rev-vdW-DF2's lattice (a = 2.711, c = 4.276 Å), and is 7.2 Å thick, with its lowest 50% of atoms held. It has narrow (0001) terraces, between steps of both close-packed sorts. In rev-vdW-DF2's tests of this slab with Cl, CO and an adatom, a finer k-mesh than the energies' moved an energy of adsorption by up to 0.01 eV (0.6%), a wider cell (where the site was the same) by 0.01 eV (0.6%), and more held layers by 0.13 eV (7.0%), where the percentages are of those energies' mean size.", "method": "Plane-wave PAW DFT in our DFT code. rev-vdW-DF2 made the structures and vibrations, from starts that learned potentials proposed, and r²SCAN+rVV10, optB88-vdW and RPBE are single points on those structures. optB88-vdW is close kin to rev-vdW-DF2, so their agreement shows little. RPBE has no dispersion, so it binds large fragments too weakly, to the slab and to each other. A star marks what is adsorbed. Energies are electronic, with no zero-point energy unless they say so. PET-MAD ran with D3 dispersion. The slab is Ru100, with its lowest 50 atoms held, in a cell of 1.69 nm² by 27.5 Å, with a dipole correction. Its k-mesh is 2×2 shifted for structures and 2×2 shifted for energies, which are extrapolated from a Gaussian smearing of 0.2 eV. Each energy had a search for lower electronic states. rev-vdW-DF2's also tested for a magnet, and the other methods have spin only where it found one. In a bond or a structure the slab's atoms are marked (s) and the layer's (l), and z is from the slab's highest atom under the layer alone. Atoms count as bonded within 1.22 times the sum of their covalent radii plus 0.1 Å, and hollows of different stacking aren't told apart. Wavenumbers are with the slab held still, so by the reduced mass the stretch of a bond to one of its atoms is too low, by up to about half where that atom is much the lighter. The layer is held still too, so the stretch of a heavy atom's bond to one of its light atoms can be several times too low. The layer serves as the surface. Its atoms stay near their places in the lowest arrangement found in which all touch the slab, and none of the slab's moves by over about 1.8 Å. Each energy is taken against that layer alone. Whatever the equation names is added to the whole layer. Whether such a layer would form, or last at a process's temperature, isn't tested here.", "the_layer_alone_in_rev-vdW-DF2": {"copies_by_their_bonds": {"Si to 5 Ru": 10, "Si to 3 Ru": 10, "Si to 2 Ru": 5, "Si to 1 Ru": 4, "no bond to the slab": 1}, "contacts_of_bonding_length_between_copies": {"Si–Si": 57}}, "known_errors": ["Against 9 binding energies of H, O and small molecules on Ru, Rh and Ir, derived from measurements, the mean absolute error was 0.33 eV (29% of the mean size) in rev-vdW-DF2, 0.49 (43%) in r²SCAN+rVV10, 0.33 (29%) in optB88-vdW and 0.29 (25%) in RPBE. In rev-vdW-DF2, all of them were too strong. RPBE's error is mostly that of NH₃ and two alkanes, which it binds too weakly or not at all. In rev-vdW-DF2, 7 differences between them of over 0.2 eV (0.61 on average) were 25% off, and 100% had the right sign. So rev-vdW-DF2 missed our pass mark (0.2 eV and 25%, with differences under 50% off and 85% right in sign). Trends between faces are barely tested. No measured case had a halogen, a precursor or a large ligand, or was on Mo or a compound.", "That check is of clean faces. Among spectators only two values were checked, water's binding among O on Ru and CO's barrier to burning among O on Rh (with 0.44 of a layer, against the measured 0.5), and the mean absolute error was 0.18 eV (20% of the mean size) in rev-vdW-DF2, 0.33 (37%) in r²SCAN+rVV10, 0.18 (21%) in optB88-vdW and 0.27 (30%) in RPBE. These are too few for a pass.", "A lower arrangement may exist. A fragment that is no step's reactant has seldom had such a start.", "Of 161 random states and tops on covered faces, a search twice as long from another seed found one lower by over 0.1 eV for 29 (18%), by 1.12 eV at most, and only a higher one for 25. It found one for 1 of the 2 that had none.", "In 14 random cases with no spin in the narrower cells, VASP's r²SCAN+rVV10 gave the saddles' heights over their two ends within 0.008 eV of this program's on average (1.0% of their mean size), and 0.04 eV at worst."], "search": "The learned potential PET-MAD relaxed 112 starts, and then 96 changes to the lowest. Another learned potential relaxed the lowest again, with more starts. DFT relaxed 4 of the proposed structures.", "reaction": "4 CH4(g) + 2 NH3(g) → Me-amd* + 6.5 H2(g)", "its_energy_eV": {"covered": {"rev-vdW-DF2": 2.63, "r²SCAN+rVV10": 2.68, "optB88-vdW": 2.48, "RPBE": 4.4, "range": "1.92 eV, 63% of their mean size (0.20 eV without RPBE)", "signs": "agree"}, "clean": {"rev-vdW-DF2": 1.92, "r²SCAN+rVV10": 2.23, "optB88-vdW": 1.81, "RPBE": 4.03}}, "rise_from_the_clean_face_eV": {"rev-vdW-DF2": 0.71, "r²SCAN+rVV10": 0.45, "optB88-vdW": 0.66, "RPBE": 0.37, "range": "0.34 eV, 62% of their mean size (0.26 eV without RPBE)", "signs": "agree"}, "in_rev-vdW-DF2": {"bonded": "N to 1 Si (×2)", "bonded_on_the_clean_face": "N to 1 Ru (×2)", "bonds_to_the_slab_Å": {"N5–Si(l)": [1.8], "N11–Si(l)": [1.83]}, "own_bonds_Å": {"C1–N5": 1.47, "N5–C6": 1.34, "C6–C7": 1.5, "C6–N11": 1.34, "N11–C12": 1.48}, "bader_charge_e": -0.85, "bader_charges_e": {"C1": 0.31, "N5": -1.44, "C6": 1.02, "C7": 0.02, "N11": -1.41, "C12": 0.31}, "work_function_eV": {"the_layer_alone": 4.99, "with_it": 3.75}, "structure_Å": "C1 0.00 0.00 4.09; H2 -1.08 -0.13 4.27; H3 0.57 -0.16 5.02; H4 0.31 -0.77 3.37; N5 0.28 1.33 3.51; C6 0.10 2.44 4.24; C7 -0.32 2.30 5.67; H8 0.53 1.99 6.30; H9 -1.09 1.52 5.77; H10 -0.72 3.23 6.07; N11 0.30 3.65 3.71; C12 0.34 4.84 4.58; H13 -0.67 5.13 4.92; H14 1.00 4.66 5.45; H15 0.75 5.68 4.01; Si(l) 0.69 1.35 1.76; Si(l) 0.64 3.99 1.94"}, "notes": ["Some of the clean face's values are from a cell of another width."], "doubts": ["Some of these results are doubtful; see the notes after them."], "notes_on_the_results": {"doubts": ["Me-amd* moves an atom of the slab or the layer by 0.94 Å, so it doesn't simply lie on the face as that was cut.", "The layer itself may not last. In rev-vdW-DF2 a structure of it in which a copy rose out of contact with the slab lay 0.25 eV lower, and was set aside."]}, "run_times": ["a search for a fragment's layers with the learned potential PET-MAD (140 atoms): 3,524 s on 16 vCPUs (Intel Xeon).", "anneals by molecular dynamics, and relaxations with a learned potential, and not DFT (130 atoms): 120 s on one shared H100.", "relaxations with a learned potential, and not DFT, 2 runs (130 to 145 atoms): 1 to 20 s each on one shared H100.", "rev-vdW-DF2 relaxation of a slab in our DFT code, 12 runs (130 to 145 atoms): 176 to 1,253 s each on 16 vCPUs (AMD EPYC, Intel Xeon).", "rev-vdW-DF2 single point on a slab in our DFT code, with a search for lower electronic states, 4 runs (130 to 145 atoms): 201 to 2,349 s each on 16 vCPUs (AMD EPYC, Intel Xeon).", "a search for a fragment's poses with the learned potential PET-MAD (145 atoms): 1,377 s on 16 vCPUs (AMD EPYC).", "r²SCAN+rVV10 single point on a slab in our DFT code, with a search for lower electronic states, 2 runs (130 to 145 atoms): 362 to 467 s each on 16 vCPUs (AMD EPYC).", "optB88-vdW single point on a slab in our DFT code, with a search for lower electronic states, 2 runs (130 to 145 atoms): 102 to 153 s each on 16 vCPUs (AMD EPYC).", "RPBE single point on a slab in our DFT code, with a search for lower electronic states, 2 runs (130 to 145 atoms): 47 to 79 s each on 16 vCPUs (AMD EPYC).", "rev-vdW-DF2 force constants of an adsorbate by finite differences in our DFT code, 3 runs (145 atoms): 1,414 to 1,895 s each on 16 vCPUs (AMD EPYC, Intel Xeon)."]}